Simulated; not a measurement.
{"formula": "Ba3Mg3Ag8", "space_group": "Immm", "property": "Bader charges", "method": {"name": "r²SCAN, with Bader's analysis of the density", "program": "our DFT code", "known_error": "In our tests on over 100 crystals, our DFT code's and VASP's mean charges of an element differed by 0.01 e in the median, and by about 0.3 e at most, in perchlorates, where our DFT code's match a calculation with all the electrons."}, "notes": ["Sites are numbered by element in the order of the structure's list, and are given only where an element's atoms differ by 0.05 e or more.", "A Bader charge is not an oxidation state: in a salt it's usually smaller, and in an alloy it also counts how the atoms share the space.", "Our own script averages the atoms' charges, and gives any maximum of the density on a bond between two like atoms of a non-metal or metalloid to those atoms.", "Electrons between the atoms, as in an electride, count as an atom's unless the density has a maximum there."], "structure": {"cell": {"a": 4.893, "b": 9.975, "c": 14.546}, "sites": [["Ba", "2a", 0, 0, 0], ["Ba", "4i", 0, 0, 0.2908], ["Mg", "2d", 0.5, 0, 0.5], ["Mg", "4h", 0, 0.2007, 0.5], ["Ag", "8l", 0, 0.2861, 0.1285], ["Ag", "8l", 0, 0.3519, 0.3361]], "relaxed_in": "r²SCAN", "starting_structure": "a calculated one from the Alexandria database"}, "values": {"mean_charges_e": {"Ba": 1.22, "Mg": 1.12, "Ag": -0.88}, "charges_of_unlike_sites_e": {"Ba1": 1.27, "Ba2": 1.2, "Mg1": 1.09, "Mg2": 1.14, "Ag1": -1.04, "Ag2": -0.71}, "mean_basin_volumes_Å3": {"Ba": 27.5, "Mg": 11.9, "Ag": 29.6}}, "ground_state": {"method": "r²SCAN", "program": "our DFT code", "energy_above_hull_meV_per_atom": 53, "magnetic_order": "none"}, "run_times": {"this_property": ["Our DFT code, r²SCAN single point with Bader charges (14 atoms, 288 k-points): 18 s on 16 vCPUs (AMD EPYC)."]}}